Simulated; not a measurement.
{"formula": "LiCrP2O7", "space_group": "P2_1", "property": "orbital make-up of the electronic states", "method": {"name": "r²SCAN+U (U = 1 eV on Cr), with Löwdin's projections of the states", "program": "our DFT code", "known_error": "In our tests on eleven compounds of Cr to Ni, VASP's U, which acts on other orbitals than our DFT code's, gave the d states 1 to 9 points more of the valence edge, in one made the lowest empty state another band's, and moved the d states' centre up by up to 0.4 eV and the anion's p down by up to 0.6 in the five where those were compared, while another choice of orbitals often changes a share by 10 to 60% of itself."}, "notes": ["Our DFT code projects the states on free atoms' orbitals, made orthogonal by Löwdin's method, and our own script averages over energy, so counts and shares are approximate.", "A shell's centre is the mean energy of the middle 80% of its filled states, over all its element's atoms, and its marks are the means around their 10% and 90% points. Its count includes its share of the bonds, so a formally empty shell has one too.", "What a shell has below the lowest energy that is counted, as in the 2s bands of N, O and F, is left out, so its count can be short.", "Energies are from the valence-band top, and states are counted down to −12 eV. A shell may have gaps between its marks, so its centre is a mean and needn't be a level. Weight in a distant band can pull a mark far out, and the centre too.", "The U lowers the filled states of the shell that it acts on and raises the empty ones, so these figures depend on its size.", "The shares of the highest filled and the lowest empty state are means over any states that are degenerate with them. Those within 0.3 eV can differ, since a flatter band nearby can outweigh that state.", "The rest of the states lies in shells that aren't named, such as most elements' outer s, or in no orbital, as between the atoms. Most metals' empty p shells aren't projected on, so their neighbours' counts and shares take in part of that weight.", "The remaining notes are on the crystal's structure and ground state.", "In our tests on oxides, the gap in r²SCAN with a U missed measured ones by 0.5 eV on average, and was about as often too wide as too narrow.", "r²SCAN+U can choose the wrong magnetic order, or give one to a crystal that really has none."], "caution": "The crystal's structure or ground state is in some doubt; see the notes after the results.", "structure": {"cell": {"a": 4.791, "b": 8.01, "c": 6.94, "beta": 108.9}, "sites": [["Li", "2a", 0.1782, 0, 0.1754], ["Cr", "2a", 0.2161, 0.3645, 0.2287], ["P", "2a", 0.2082, 0.0812, 0.5852], ["P", "2a", 0.4021, 0.6847, 0.0219], ["O", "2a", 0.0629, 0.5431, 0.3573], ["O", "2a", 0.1313, 0.1712, 0.3819], ["O", "2a", 0.1854, 0.8291, 0.9776], ["O", "2a", 0.2492, 0.5165, 0.0111], ["O", "2a", 0.3944, 0.9273, 0.5864], ["O", "2a", 0.3952, 0.183, 0.1067], ["O", "2a", 0.4022, 0.2159, 0.7463]], "relaxed_in": "r²SCAN+U (U = 1 eV on Cr)", "starting_structure": "a measured one from the Crystallography Open Database"}, "values": {"filled_shells": {"Cr 3d": {"electrons_per_atom": 4.0, "centre_eV": -2.31, "lower_mark_eV": -6.1, "upper_mark_eV": -0.3}, "P 3p": {"electrons_per_atom": 1.1, "centre_eV": -6.13, "lower_mark_eV": -9.3, "upper_mark_eV": -3.0}, "O 2p": {"electrons_per_atom": 5.0, "centre_eV": -3.79, "lower_mark_eV": -7.4, "upper_mark_eV": -1.4}}, "shares_within_0.3_eV_of_the_valence_band_top_percent": {"O 2p": 49, "Cr 3d": 48, "P 3p": 1, "the rest": 3}, "shares_within_0.3_eV_of_the_conduction_band_bottom_percent": {"Cr 3d": 70, "O 2p": 14, "P 3p": 3, "the rest": 13}, "shares_of_the_highest_filled_state_percent": {"O 2p": 53, "Cr 3d": 45, "the rest": 2}, "shares_of_the_lowest_empty_state_percent": {"Cr 3d": 72, "O 2p": 10, "P 3p": 3, "the rest": 15}, "other_spins_edge_below_the_valence_band_top_eV": 0.83, "other_spins_edge_above_the_conduction_band_bottom_eV": 1.13, "top_and_bottom_have_opposite_spins": false}, "ground_state": {"method": "r²SCAN+U", "program": "our DFT code", "energy_above_hull_meV_per_atom": 0, "magnetic_order": "ferromagnetic", "kind_of_order_is_decided_in_this_method": false}, "notes_on_the_results": {"notes": ["The remaining notes are on the crystal's structure and ground state.", "The magnetic order is undecided, since the lowest states are too close to rank with confidence.", "The gap depends on the order: in r²SCAN+U and on the same k-points, another state, with opposed spins and no net moment, has a gap that is 0.31 eV wider."]}, "run_times": {"this_property": ["Our DFT code, r²SCAN+U single point with density of states (22 atoms, 72 k-points, 756-point k-mesh for the density of states, spin-polarised): 98 s on 16 vCPUs (AMD EPYC)."]}}